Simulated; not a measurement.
{"formula": "BaSrPt2", "space_group": "Amm2", "property": "relaxed structure and formation energy", "method": {"name": "r²SCAN", "program": "our DFT code", "known_error": "On alloys and other crystals with few anions or none in our tests, it missed measured formation enthalpies by 0.05 eV per atom and volumes by 1.5% on average. Its competing phases and elements may have used any of our builds. Put on one zero, their energies agreed within 0.13 meV per atom in nine of ten, but about one magnetic run in fifty ended in another state."}, "notes": ["A learned potential took the relaxation's first steps, and DFT finished it. No distortion of lower symmetry was looked for, except any that an order of spins or orbitals brings, so the crystal may be unstable against one.", "The values with spin–orbit coupling rest on a further run, with no atom moved. All the others leave it out. In our tests on six compounds, our DFT code and VASP differed by 0.01 eV per atom on average in the coupling's effect on the formation energy.", "The hull is built from a list of measured and predicted phases of these elements, in the same method. Most of those were relaxed by a learned potential and then loosely by DFT, which in a few left the potential's cell as it was.", "In our tests the cohesive energies of 22 transition metals missed by 0.4 eV per atom on average, and a compound carries its elements' errors in proportion.", "A label such as Pt1 counts that element's sites, in the structure's order.", "The formation energy is relative to bcc Ba, fcc Sr (ferromagnetic in r²SCAN, unlike the real metal; the moments lower that metal by about 8 meV per Sr atom) and fcc Pt."], "caution": "Some of these results are doubtful; see the notes after them.", "values": {"formation_energy_eV_per_atom": -0.844, "energy_above_hull_meV_per_atom": 54, "cohesive_energy_eV_per_atom": 4.64, "band_gap_eV": 0.0, "states_at_fermi_level_per_eV_per_atom": 0.1, "unenhanced_sommerfeld_coefficient_mJ_per_K2_per_mol_of_atoms": 0.24, "density_g_per_cm3": 9.11, "volume_Å3_per_atom": 28.02, "magnetic_order": "none", "formation_energy_with_spin_orbit_eV_per_atom": -0.785, "band_gap_with_spin_orbit_eV": 0.0, "states_at_fermi_level_with_spin_orbit_per_eV_per_atom": 0.1, "dimensions_of_bonding": 3, "is_polar": true, "nearest_neighbours_Å": {"Pt–Pt": 2.79, "Sr–Pt": 3.18, "Ba–Pt": 3.22}, "neighbours": {"Ba": "7 Pt (1 at 3.22, 4 at 3.26 and 2 at 3.27 Å) and 6 Sr (2 at 3.92 and 4 at 4.01 Å)", "Sr": "7 Pt (2 at 3.18, 4 at 3.23 and 1 at 3.34 Å) and 6 Ba (2 at 3.92 and 4 at 4.01 Å)", "Pt1": "2 Pt at 2.79 Å (110° apart), 3 Ba (1 at 3.22 and 2 at 3.27 Å) and 4 Sr at 3.23 Å", "Pt2": "2 Pt at 2.79 Å (110° apart), 3 Sr (2 at 3.18 and 1 at 3.34 Å) and 4 Ba at 3.26 Å"}, "lowest_mixture_of_other_formulas": [{"formula": "BaPt", "space_group": "P6_3/mmc", "share_of_atoms": 0.5, "formation_energy_eV_per_atom": -0.893, "structure_is_from": "the Materials Project"}, {"formula": "SrPt", "space_group": "P6_3/mmc", "share_of_atoms": 0.5, "formation_energy_eV_per_atom": -0.902, "structure_is_by_analogy": true}], "energy_above_that_mixture_meV_per_atom": 54}, "structure": {"cell": {"a": 4.568, "b": 4.323, "c": 11.35}, "sites": [["Ba", "2a", 0, 0, 0], ["Sr", "2b", 0.5, 0, 0.2806], ["Pt", "2a", 0, 0, 0.7163], ["Pt", "2b", 0.5, 0, 0.5749]], "relaxed_in": "r²SCAN", "before_relaxation": {"source": "a calculated one from the Alexandria database", "space_group": "Amm2", "cell": {"a": 4.589, "b": 4.378, "c": 11.492}, "sites": [["Ba", "2a", 0, 0, 0], ["Sr", "2b", 0.5, 0, 0.2807], ["Pt", "2a", 0, 0, 0.7159], ["Pt", "2b", 0.5, 0, 0.577]]}}, "notes_on_the_results": {"notes": ["The states at the Fermi level are averaged over about 0.1 eV. Its bands overlap so little that this average may be what gives it most of them, so they and the Sommerfeld coefficient are only rough.", "Another structure of this formula, one from OQMD in space group P-6m2, lies 40 meV per atom below the crystal. That structure has a formation energy of −0.884 eV per atom and 29.1 Å³ per atom, and is listed with 4 atoms in its primitive cell. On its own mesh of k-points, that structure's gap is 0.1 eV in r²SCAN (a full calculation, which looks between those k-points, may find it up to 1 eV narrower, or closed).", "No moments survive from a start with parallel spins.", "It has no gap, as the valence and conduction bands overlap, by at least 0.14 eV.", "With spin–orbit coupling it has no gap, as the valence and conduction bands overlap by at least 0.10 eV. Without it there is none, as they overlap by at least 0.14 eV. The two overlaps come from different k-points, so a change in them needn't all be the coupling's.", "Its bands, in r²SCAN, touch or overlap only slightly, and that functional can close a real gap."]}, "run_times": {"relaxation_and_ground_state": ["The learned potential PET-MAD, first guess at the structure, which DFT may not use (4 atoms): 13 s on 4 vCPUs (Intel Xeon).", "Our DFT code, r²SCAN single point, 5 runs (4 atoms): from 5 s (120 k-points, light settings) to 18 s (72 k-points, spin-polarised) on 4 vCPUs (Intel Xeon), summing to 54 s.", "Our DFT code, r²SCAN relaxation (4 atoms, 320 k-points, 7 steps): 25 s on 4 vCPUs (Intel Xeon).", "Our DFT code, r²SCAN single point with band energies, 3 runs (4 atoms, 200 k-points): from 13 s (bands at 215 k-points) to 24 s (bands at 55 k-points) on 4 vCPUs (Intel Xeon), summing to 54 s.", "Our DFT code, r²SCAN single point with band energies (4 atoms, 200 k-points, bands at 1,076 k-points): 17 s on 16 vCPUs (Intel Xeon).", "Our DFT code, r²SCAN single point with density of states (4 atoms, 1,500 k-points): 98 s on 4 vCPUs (Intel Xeon).", "Our DFT code, r²SCAN+SOC single point with density of states (4 atoms, 1,500 k-points): 48 s on 16 vCPUs (Intel Xeon).", "Our DFT code, r²SCAN+SOC single point with band energies (4 atoms, 1,500 k-points, bands at 14 k-points): 44 s on 16 vCPUs (Intel Xeon).", "Together these used 45 vCPU-minutes."]}}